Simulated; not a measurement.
{"series": "Guests at the coincidence interface of Ir(111) with N-terminated WC-type TaN(0001)", "what_changes": "the guest", "about": "These values are gathered from the members' own records, and the series may have further members that aren't given here. A pair of members is compared in the methods that have both. The methods disagree on it if two put it in opposite orders, each by more than any stated margin, and it's otherwise too close to tell if one is within that margin. Signs are counted likewise. A percentage is null where the mean size is within the margin. Agreement between methods doesn't show that they're right.", "quantities": [{"quantity": "segregation energy, in eV: the guest's lowest form at the interface less its lowest in the bulk, so negative where it's bound", "methods_and_checks": [{"for": ["H", "B", "C", "N", "O", "F", "Al", "Si", "P", "S", "Cl", "Ti", "Cu", "Ru", "W", "Th"], "about": "r²SCAN relaxations, from a learned potential's search, with the other methods as single points on those structures, scaled to their own lattices. They're at 0 K, with one guest in a small periodic cell. In our tests on 6 cases at interfaces, twice the area moved the lowest segregation energy by 0.04 eV on average (8% of the mean size, and at most 0.11 eV), and the change in the work of separation by 0.07 eV on average (8% of the mean size, and at most 0.18 eV). Harder searches on other potentials found a form over 0.05 eV lower, in the bulk or at the interface, in none of 20 random cases, and on the faces in 4 of 20. None of those tests had a compound wire or SiO2. Too few measurements could be compared to pass or fail our segregation energies at interfaces. Against the only one, a loosely measured enthalpy at Al's interface with Al₂O₃, r²SCAN bound the guest too weakly, by 57% of the measured size."}, {"for": ["Mn", "Co"], "about": "r²SCAN relaxations, from a learned potential's search, with the other methods as single points on those structures, scaled to their own lattices. They're at 0 K, with one guest in a small periodic cell. In our tests on 6 cases at interfaces, twice the area moved the lowest segregation energy by 0.04 eV on average (8% of the mean size, and at most 0.11 eV), and the change in the work of separation by 0.07 eV on average (8% of the mean size, and at most 0.18 eV). Harder searches on other potentials found a form over 0.05 eV lower, in the bulk or at the interface, in none of 20 random cases, and on the faces in 4 of 20. None of those tests had a compound wire or SiO2. Too few measurements could be compared to pass or fail our segregation energies at interfaces. Against the only one, a loosely measured enthalpy at Al's interface with Al₂O₃, r²SCAN bound the guest too weakly, by 57% of the measured size."}], "members": [{"member": "H", "r²SCAN": -1.48, "PBEsol": -1.22, "RPBE": -1.6}, {"member": "B", "r²SCAN": -1.89, "PBEsol": -1.65, "RPBE": -1.6}, {"member": "C", "r²SCAN": -2.02, "PBEsol": -1.65, "RPBE": -1.77}, {"member": "N", "r²SCAN": -1.53, "PBEsol": -1.67, "RPBE": -1.49}, {"member": "O", "note": "In PBEsol, at the interface, there's no value. Another form or spin state lies over 0.05 eV below r²SCAN's lowest there, in that method.", "r²SCAN": -2.27, "RPBE": -2.29}, {"member": "F", "r²SCAN": -3.33, "PBEsol": -3.27, "RPBE": -3.43}, {"member": "Al", "r²SCAN": -0.89, "PBEsol": -0.92, "RPBE": -0.84}, {"member": "Si", "r²SCAN": -1.48, "PBEsol": -1.41, "RPBE": -1.42}, {"member": "P", "r²SCAN": -2.62, "PBEsol": -2.42, "RPBE": -2.41}, {"member": "S", "r²SCAN": -2.5, "PBEsol": -2.47, "RPBE": -2.28}, {"member": "Cl", "r²SCAN": -3.92, "PBEsol": -3.64, "RPBE": -3.78}, {"member": "Ti", "r²SCAN": -1.13, "PBEsol": -1.42, "RPBE": -0.89}, {"member": "Mn", "r²SCAN": -0.88, "PBEsol": -0.86, "RPBE": -0.52}, {"member": "Co", "r²SCAN": -0.58, "PBEsol": -0.69, "RPBE": -0.31}, {"member": "Cu", "r²SCAN": -0.88, "PBEsol": -1.09, "RPBE": -0.69}, {"member": "Ru", "r²SCAN": -0.1, "PBEsol": -0.09, "RPBE": -0.08}, {"member": "W", "r²SCAN": -0.32, "PBEsol": -0.34, "RPBE": -0.24}, {"member": "Th", "r²SCAN": -5.22, "PBEsol": -5.08, "RPBE": -4.61}], "agreement": {"margin": 0.05, "RPBE against r²SCAN": {"on_each_member's_sign": {"agree": 18, "disagree": 0}, "on_each_pair's_order": {"agree": 144, "disagree": 0, "too_close_to_tell": 9}, "mean_difference": 0.155, "mean_absolute_difference_as_percent_of_the_mean_size": 9.9, "mean_absolute_difference_in_changes_between_members_as_percent_of_their_mean_size": 13.5}, "PBEsol against r²SCAN": {"on_each_member's_sign": {"agree": 17, "disagree": 0}, "on_each_pair's_order": {"agree": 124, "disagree": 1, "too_close_to_tell": 11}, "mean_difference": 0.0518, "mean_absolute_difference_as_percent_of_the_mean_size": 8.1, "mean_absolute_difference_in_changes_between_members_as_percent_of_their_mean_size": 14.0}}}, {"quantity": "change in the ideal work of separation, in eV for each guest, when the interface is parted into two free faces, with the guest on the face of the wire", "methods_and_checks": [{"for": ["H", "B", "C", "N", "O", "F", "Al", "Si", "P", "S", "Cl", "Ti", "Cu", "Ru", "W", "Th"], "about": "r²SCAN relaxations, from a learned potential's search, with the other methods as single points on those structures, scaled to their own lattices. They're at 0 K, with one guest in a small periodic cell. In our tests on 6 cases at interfaces, twice the area moved the lowest segregation energy by 0.04 eV on average (8% of the mean size, and at most 0.11 eV), and the change in the work of separation by 0.07 eV on average (8% of the mean size, and at most 0.18 eV). Harder searches on other potentials found a form over 0.05 eV lower, in the bulk or at the interface, in none of 20 random cases, and on the faces in 4 of 20. None of those tests had a compound wire or SiO2. This sort missed its lab check, of the sign of a guest's effect on adhesion. With the guest in the lowest form that counted on either face, r²SCAN (in some cases r²SCAN+rVV10) had the right sign in 12 of 13 cases where it lowers a measured adhesion, and in 6 of 11 where it raises one (3 of 11 before we found values on oxides' faces unsound, and stopped counting them). With the guest kept on the wire's face those were 9 of 13 and 9 of 11. Most of the measurements are loose, and a bare face can be far more reactive than a real one."}, {"for": ["Mn", "Co"], "about": "r²SCAN relaxations, from a learned potential's search, with the other methods as single points on those structures, scaled to their own lattices. They're at 0 K, with one guest in a small periodic cell. In our tests on 6 cases at interfaces, twice the area moved the lowest segregation energy by 0.04 eV on average (8% of the mean size, and at most 0.11 eV), and the change in the work of separation by 0.07 eV on average (8% of the mean size, and at most 0.18 eV). Harder searches on other potentials found a form over 0.05 eV lower, in the bulk or at the interface, in none of 20 random cases, and on the faces in 4 of 20. None of those tests had a compound wire or SiO2. This sort missed its lab check, of the sign of a guest's effect on adhesion. With the guest in the lowest form that counted on either face, r²SCAN (in some cases r²SCAN+rVV10) had the right sign in 12 of 13 cases where it lowers a measured adhesion, and in 6 of 11 where it raises one (3 of 11 before we found values on oxides' faces unsound, and stopped counting them). With the guest kept on the wire's face those were 9 of 13 and 9 of 11. Most of the measurements are loose, and a bare face can be far more reactive than a real one."}], "members": [{"member": "H", "note": "So its faces are metastable, and the value of a guest that disturbs them is unsure by up to about 0.5 eV.", "r²SCAN": -0.38, "PBEsol": -0.5, "RPBE": -0.08}, {"member": "B", "note": "So its faces are metastable, and the value of a guest that disturbs them is unsure by up to about 0.5 eV.", "r²SCAN": -0.1, "PBEsol": -0.21, "RPBE": -0.12}, {"member": "C", "note": "So its faces are metastable, and the value of a guest that disturbs them is unsure by up to about 0.5 eV.", "r²SCAN": -1.04, "PBEsol": -1.16, "RPBE": -0.97}, {"member": "N", "note": "So its faces are metastable, and the value of a guest that disturbs them is unsure by up to about 0.5 eV.", "r²SCAN": -2.3, "PBEsol": -2.26, "RPBE": -2.34}, {"member": "O", "note": "In PBEsol, at the interface, there's no value. Another form or spin state lies over 0.05 eV below r²SCAN's lowest there, in that method. Relaxed again without the guest, the host of the form on the TaN ends in another form, 0.55 eV below the clean parted cell in r²SCAN. The guest's energies there count from that host, whose final single point has forces of up to 0.56 eV/Å. If it takes that form only once the guest has gone, they're too high by as much. In r²SCAN, on the faces, the cell without the guest is magnetic, which may be an artefact. So its faces are metastable, and the value of a guest that disturbs them is unsure by up to about 0.5 eV.", "r²SCAN": -2.31, "RPBE": -2.33}, {"member": "F", "note": "Relaxed again without the guest, the host of the form on the TaN ends in another form, 0.45 eV below the clean parted cell in r²SCAN. The guest's energies there count from that host, whose final single point has forces of up to 0.56 eV/Å. If it takes that form only once the guest has gone, they're too high by as much. In r²SCAN, on the faces, the cell without the guest is magnetic, which may be an artefact. So its faces are metastable, and the value of a guest that disturbs them is unsure by up to about 0.5 eV.", "r²SCAN": -1.68, "PBEsol": -1.89, "RPBE": -1.47}, {"member": "Al", "note": "So its faces are metastable, and the value of a guest that disturbs them is unsure by up to about 0.5 eV.", "r²SCAN": 0.25, "PBEsol": 0.1, "RPBE": 0.31}, {"member": "Si", "note": "So its faces are metastable, and the value of a guest that disturbs them is unsure by up to about 0.5 eV.", "r²SCAN": 0.12, "PBEsol": -0.03, "RPBE": 0.16}, {"member": "P", "note": "So its faces are metastable, and the value of a guest that disturbs them is unsure by up to about 0.5 eV.", "r²SCAN": -0.94, "PBEsol": -0.9, "RPBE": -0.89}, {"member": "S", "note": "Relaxed again without the guest, the host of the form on the TaN ends in another form, 0.55 eV below the clean parted cell in r²SCAN. The guest's energies there count from that host, whose final single point has forces of up to 0.55 eV/Å. If it takes that form only once the guest has gone, they're too high by as much. In r²SCAN, on the faces, the cell without the guest is magnetic, which may be an artefact. So its faces are metastable, and the value of a guest that disturbs them is unsure by up to about 0.5 eV.", "r²SCAN": -2.48, "PBEsol": -2.32, "RPBE": -2.36}, {"member": "Cl", "note": "Relaxed again without the guest, the host of the form on the TaN ends in another form, 0.41 eV below the clean parted cell in r²SCAN. The guest's energies there count from that host, whose final single point has forces of up to 0.54 eV/Å. If it takes that form only once the guest has gone, they're too high by as much. In r²SCAN, on the faces, the cell without the guest is magnetic, which may be an artefact. So its faces are metastable, and the value of a guest that disturbs them is unsure by up to about 0.5 eV.", "r²SCAN": -3.16, "PBEsol": -3.14, "RPBE": -2.97}, {"member": "Ti", "note": "So its faces are metastable, and the value of a guest that disturbs them is unsure by up to about 0.5 eV.", "r²SCAN": 0.21, "RPBE": 0.06}, {"member": "Mn", "note": "So its faces are metastable, and the value of a guest that disturbs them is unsure by up to about 0.5 eV.", "r²SCAN": -0.8, "RPBE": -0.82}, {"member": "Co", "note": "So its faces are metastable, and the value of a guest that disturbs them is unsure by up to about 0.5 eV.", "r²SCAN": -0.98, "PBEsol": -0.96, "RPBE": -1.08}, {"member": "Cu", "note": "So its faces are metastable, and the value of a guest that disturbs them is unsure by up to about 0.5 eV.", "r²SCAN": -1.13, "PBEsol": -1.11, "RPBE": -1.2}, {"member": "Ru", "note": "So its faces are metastable, and the value of a guest that disturbs them is unsure by up to about 0.5 eV.", "r²SCAN": 0.0, "PBEsol": 0.0, "RPBE": -0.01}, {"member": "W", "note": "So its faces are metastable, and the value of a guest that disturbs them is unsure by up to about 0.5 eV.", "r²SCAN": -0.03, "PBEsol": 0.0, "RPBE": -0.09}, {"member": "Th", "note": "So its faces are metastable, and the value of a guest that disturbs them is unsure by up to about 0.5 eV.", "r²SCAN": -0.35, "PBEsol": -0.38, "RPBE": -0.19}]}, {"quantity": "change in the ideal work of separation, in eV for each guest, when the interface is parted into two free faces, with the guest on the face of the other material", "methods_and_checks": [{"for": ["H", "B", "C", "N", "O", "F", "Al", "Si", "P", "S", "Cl", "Ti", "Cu", "Ru", "W", "Th"], "about": "r²SCAN relaxations, from a learned potential's search, with the other methods as single points on those structures, scaled to their own lattices. They're at 0 K, with one guest in a small periodic cell. In our tests on 6 cases at interfaces, twice the area moved the lowest segregation energy by 0.04 eV on average (8% of the mean size, and at most 0.11 eV), and the change in the work of separation by 0.07 eV on average (8% of the mean size, and at most 0.18 eV). Harder searches on other potentials found a form over 0.05 eV lower, in the bulk or at the interface, in none of 20 random cases, and on the faces in 4 of 20. None of those tests had a compound wire or SiO2. This sort missed its lab check, of the sign of a guest's effect on adhesion. With the guest in the lowest form that counted on either face, r²SCAN (in some cases r²SCAN+rVV10) had the right sign in 12 of 13 cases where it lowers a measured adhesion, and in 6 of 11 where it raises one (3 of 11 before we found values on oxides' faces unsound, and stopped counting them). With the guest kept on the wire's face those were 9 of 13 and 9 of 11. Most of the measurements are loose, and a bare face can be far more reactive than a real one."}, {"for": ["Mn", "Co"], "about": "r²SCAN relaxations, from a learned potential's search, with the other methods as single points on those structures, scaled to their own lattices. They're at 0 K, with one guest in a small periodic cell. In our tests on 6 cases at interfaces, twice the area moved the lowest segregation energy by 0.04 eV on average (8% of the mean size, and at most 0.11 eV), and the change in the work of separation by 0.07 eV on average (8% of the mean size, and at most 0.18 eV). Harder searches on other potentials found a form over 0.05 eV lower, in the bulk or at the interface, in none of 20 random cases, and on the faces in 4 of 20. None of those tests had a compound wire or SiO2. This sort missed its lab check, of the sign of a guest's effect on adhesion. With the guest in the lowest form that counted on either face, r²SCAN (in some cases r²SCAN+rVV10) had the right sign in 12 of 13 cases where it lowers a measured adhesion, and in 6 of 11 where it raises one (3 of 11 before we found values on oxides' faces unsound, and stopped counting them). With the guest kept on the wire's face those were 9 of 13 and 9 of 11. Most of the measurements are loose, and a bare face can be far more reactive than a real one."}], "members": [{"member": "H", "note": "So its faces are metastable, and the value of a guest that disturbs them is unsure by up to about 0.5 eV.", "r²SCAN": -0.86, "PBEsol": -0.84, "RPBE": -0.53}, {"member": "B", "note": "So its faces are metastable, and the value of a guest that disturbs them is unsure by up to about 0.5 eV.", "r²SCAN": -0.28, "RPBE": -0.15}, {"member": "C", "note": "So its faces are metastable, and the value of a guest that disturbs them is unsure by up to about 0.5 eV.", "r²SCAN": 0.73, "PBEsol": 0.37, "RPBE": 0.83}, {"member": "N", "note": "So its faces are metastable, and the value of a guest that disturbs them is unsure by up to about 0.5 eV.", "r²SCAN": -0.19, "PBEsol": 0.02, "RPBE": -0.48}, {"member": "O", "note": "In PBEsol, at the interface, there's no value. Another form or spin state lies over 0.05 eV below r²SCAN's lowest there, in that method. Relaxed again without the guest, the host of the form on the TaN ends in another form, 0.55 eV below the clean parted cell in r²SCAN. The guest's energies there count from that host, whose final single point has forces of up to 0.56 eV/Å. If it takes that form only once the guest has gone, they're too high by as much. In r²SCAN, on the faces, the cell without the guest is magnetic, which may be an artefact. So its faces are metastable, and the value of a guest that disturbs them is unsure by up to about 0.5 eV.", "r²SCAN": -3.24, "RPBE": -3.41}, {"member": "F", "note": "Relaxed again without the guest, the host of the form on the TaN ends in another form, 0.45 eV below the clean parted cell in r²SCAN. The guest's energies there count from that host, whose final single point has forces of up to 0.56 eV/Å. If it takes that form only once the guest has gone, they're too high by as much. In r²SCAN, on the faces, the cell without the guest is magnetic, which may be an artefact. So its faces are metastable, and the value of a guest that disturbs them is unsure by up to about 0.5 eV.", "r²SCAN": -4.2, "PBEsol": -4.27, "RPBE": -4.02}, {"member": "Al", "note": "So its faces are metastable, and the value of a guest that disturbs them is unsure by up to about 0.5 eV.", "r²SCAN": 0.65, "PBEsol": 0.6, "RPBE": 0.93}, {"member": "Si", "note": "So its faces are metastable, and the value of a guest that disturbs them is unsure by up to about 0.5 eV.", "r²SCAN": 0.46, "PBEsol": 0.38, "RPBE": 0.66}, {"member": "P", "note": "So its faces are metastable, and the value of a guest that disturbs them is unsure by up to about 0.5 eV.", "PBEsol": 0.12, "RPBE": 0.44}, {"member": "S", "note": "Relaxed again without the guest, the host of the form on the TaN ends in another form, 0.55 eV below the clean parted cell in r²SCAN. The guest's energies there count from that host, whose final single point has forces of up to 0.55 eV/Å. If it takes that form only once the guest has gone, they're too high by as much. In r²SCAN, on the faces, the cell without the guest is magnetic, which may be an artefact. So its faces are metastable, and the value of a guest that disturbs them is unsure by up to about 0.5 eV.", "r²SCAN": -1.54, "PBEsol": -1.1, "RPBE": -1.73}, {"member": "Cl", "note": "Relaxed again without the guest, the host of the form on the TaN ends in another form, 0.41 eV below the clean parted cell in r²SCAN. The guest's energies there count from that host, whose final single point has forces of up to 0.54 eV/Å. If it takes that form only once the guest has gone, they're too high by as much. In r²SCAN, on the faces, the cell without the guest is magnetic, which may be an artefact. So its faces are metastable, and the value of a guest that disturbs them is unsure by up to about 0.5 eV.", "r²SCAN": -4.3, "PBEsol": -4.04, "RPBE": -4.22}, {"member": "Ti", "note": "So its faces are metastable, and the value of a guest that disturbs them is unsure by up to about 0.5 eV.", "r²SCAN": 0.13, "RPBE": 0.12}, {"member": "Mn", "note": "So its faces are metastable, and the value of a guest that disturbs them is unsure by up to about 0.5 eV.", "r²SCAN": 0.39, "RPBE": 0.39}, {"member": "Co", "note": "So its faces are metastable, and the value of a guest that disturbs them is unsure by up to about 0.5 eV.", "r²SCAN": 0.5, "PBEsol": 0.66, "RPBE": 0.47}, {"member": "Cu", "note": "So its faces are metastable, and the value of a guest that disturbs them is unsure by up to about 0.5 eV.", "r²SCAN": 1.0, "PBEsol": 1.08, "RPBE": 0.86}, {"member": "Ru", "note": "So its faces are metastable, and the value of a guest that disturbs them is unsure by up to about 0.5 eV.", "r²SCAN": 1.22, "PBEsol": 1.2, "RPBE": 1.22}, {"member": "W", "note": "So its faces are metastable, and the value of a guest that disturbs them is unsure by up to about 0.5 eV.", "r²SCAN": 1.41, "PBEsol": 1.37, "RPBE": 1.41}, {"member": "Th", "note": "So its faces are metastable, and the value of a guest that disturbs them is unsure by up to about 0.5 eV.", "r²SCAN": -0.4, "PBEsol": -0.42, "RPBE": -0.2}]}]}